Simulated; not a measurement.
{"formula": "TlCdAlF6", "space_group": "Imma", "property": "spin–orbit splittings at the band edges", "method": {"name": "r²SCAN with spin–orbit coupling", "program": "dft", "known_error": "In our tests on 11 semiconductors with no atom heavier than tellurium, r²SCAN's split-off energies were typically 5% under the measured ones (in Carrier and Wei, arXiv:cond-mat/0403409), while its gaps are usually too narrow, and its spin splittings have had only one test against measurement (Sakano et al., arXiv:1205.3005)."}, "notes": ["The bands, and so the gap, were made self-consistent with spin–orbit coupling, with no atom moved.", "The crystal has an inversion, which with time reversal keeps every level twofold, so no band's spins are split.", "Coordinates of k are in the reciprocal axes of the conventional cell.", "The remaining notes are on the crystal's structure and ground state.", "Without spin–orbit coupling, the gap in r²SCAN of a halide of Tl or Pb is typically about 10% too narrow.", "With spin–orbit coupling a gap in r²SCAN is usually too narrow, so it needn't be nearer the real one than the gap without."], "values": {"r²SCAN_gap_without_the_coupling_eV": 5.13, "r²SCAN_gap_with_the_coupling_eV": 5.02, "valence_top_at": "near k = (0, 0.5, 0.17)", "conduction_bottom_at": "zone-boundary point k = (0.5, 0, 0.5)", "valence_spin_splitting_meV": 0, "valence_spin_splitting_coefficient_α_eV_Å": 0, "conduction_spin_splitting_meV": 0, "conduction_spin_splitting_coefficient_α_eV_Å": 0}, "structure": {"cell": {"a": 7.173, "b": 7.473, "c": 9.928}, "sites": [["Tl", "4e", 0, 0.25, 0.6031], ["Cd", "4a", 0, 0, 0], ["Al", "4c", 0.25, 0.25, 0.25], ["F", "4e", 0, 0.25, 0.2347], ["F", "4e", 0, 0.25, 0.8883], ["F", "16j", 0.2412, 0.0806, 0.3781]], "relaxed_in": "r²SCAN", "starting_structure": "a calculated one from the Alexandria database"}, "ground_state": {"method": "r²SCAN", "program": "dft", "energy_above_hull_meV_per_atom": 12, "magnetic_order": "none"}, "notes_on_the_results": {"notes": ["Without the coupling, neither edge is a threefold level that lies clear of the other bands, so no split-off energy is given."]}, "run_times": {"this_property": ["r²SCAN+SOC single point with band energies (18 atoms, 45 k-points, with a search for the band edges over many further k-points): 15 s on 16 vCPUs (AMD EPYC)."]}}